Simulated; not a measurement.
{"formula": "MgSn2O5", "space_group": "Cmcm", "property": "point defect", "of": {"defect": "interstitial Mg"}, "method": {"name": "HSE06 supercell at one k-point, with the atoms held where r²SCAN left them after a search in PBEsol, and corrected for its size", "program": "VASP 6.6.1, with our DFT code for the band gap and the permittivities, and pydefect 0.10.1 for the correction", "known_error": "This sort of defect wasn't checked systematically, but donors' levels deeper than 0.1 eV were 0.3 eV from measured ones on average, and anion vacancies' 0.5 eV."}, "notes": ["Charges from +2 to 0 were calculated, in a supercell of 80 atoms whose images lie 10.2 Å apart. There, at one mean-value k-point, away from Γ, VASP relaxed six defect structures with PBEsol, and then, with r²SCAN, the best at each charge that the defect held. A relaxation stops, often at its first step in the second functional, once it is predicted to gain under 4 meV more in the first or 8 meV in the second, and that gain is counted. One that runs out of steps may have up to 50 meV left. The size correction (after Kumagai and Oba) uses a static permittivity of 8.1 to 10.8 by axis.", "Only its likeliest places were calculated, so a lower one may have been missed. Only the nearest neighbours are listed, so longer bonds may be left out.", "The remaining notes are on the crystal's structure and ground state.", "The gap in r²SCAN is typically 20 to 30% too narrow, by our tests."], "caution": "Some of these results are doubtful; see the notes after them.", "values": {"host_band_gap_eV": 3.6, "stable_charges": [2, 1, 0], "further_charges_may_be_stable": true, "transition_levels": [{"charges": "+2/+1", "above_valence_band_eV": 3.41, "below_conduction_band_eV": 0.19, "kind": "shallow donor"}, {"charges": "+1/0", "above_valence_band_eV": 3.55, "below_conduction_band_eV": 0.05, "kind": "shallow donor"}]}, "structure": {"cell": {"a": 3.941, "b": 10.319, "c": 10.214}, "sites": [["Mg", "4c", 0, 0.1877, 0.25], ["Sn", "8f", 0, 0.1356, 0.5666], ["O", "4c", 0, 0.7745, 0.25], ["O", "8f", 0, 0.0516, 0.1151], ["O", "8f", 0, 0.3059, 0.0642]], "relaxed_in": "r²SCAN", "starting_structure": "a calculated one from the Materials Project"}, "ground_state": {"method": "r²SCAN", "program": "our DFT code", "energy_above_hull_meV_per_atom": 57, "magnetic_order": "none"}, "notes_on_the_results": {"notes": ["VASP then ran HSE06 on two of the defect's structures and on the perfect cell, with the atoms held. Those are the states that were stable in r²SCAN or might become so, and the hybrid hasn't tested any other charge. The valence-band top is the perfect cell's highest level, moved by r²SCAN's step from its k-point to the true top, and the gap of 3.6 eV is HSE06's by our DFT code. These values leave out spin–orbit coupling, which hardly changes the ground state's gap.", "As the Fermi level rises through the gap, the defect's charge goes from +2 to +1, then 0. (+2/+1) is shallow: no deeper state of its electron was found, and a hydrogen-like model with a calculated band mass of 0.3 free-electron masses binds it by roughly 0.19 eV. (+1/0) is shallow: no deeper state of its electron was found, and a hydrogen-like model with a calculated band mass of 0.3 free-electron masses binds it by roughly 0.048 eV. No negative state was found to be stable in the gap.", "Counting from the valence-band top, the study from r²SCAN's energies, in the same gap, has (+2/+1) shallow, about 0.19 eV from the conduction-band bottom by a hydrogen-like model; (+1/0) shallow, about 0.048 eV from the conduction-band bottom by a hydrogen-like model.", "At a charge of +2, it has 5 O at 2.09 to 2.13 Å.", "In HSE06 some of the charge is in a band at a charge of +1, so that state is left out.", "No run was made at a negative charge, since the search stops where PBEsol shows no level of the defect's own for more electrons, so such a state isn't ruled out.", "These further numbers aren't settled. A state at a charge of +1 isn't counted, since some of the charge is in a band. If it is counted, then by HSE06's own states, at +2 and +1, (+2/+1) lies 0.03 eV inside the conduction band. The energy of so spread an electron depends on the cell. At its one k-point, the perfect crystal's lowest empty level lies 0.72 eV above the conduction-band bottom, and the electron gains up to 0.13 eV by exchange with itself.", "A shallow level's depth isn't the hybrid's own, since the model takes its mass and permittivity from the study in r²SCAN. HSE06 often makes so wide a gap too narrow, by a few tenths of an eV or, in the widest, by over 2 eV, so levels may lie further from one edge or both than is given, and one just inside the true gap may be missed."]}, "run_times": {"this_property": ["Our DFT code, r²SCAN single point (16 atoms, 48 k-points): 13 s on 4 vCPUs (Intel Xeon Platinum 8488C).", "Our DFT code, HSE06 single point with band energies (16 atoms, 81 k-points, bands at 3 k-points): 86 s on 16 vCPUs (AMD EPYC).", "Our DFT code, r²SCAN single point with band energies (16 atoms, 96 k-points, bands at 4 k-points): 8 s on 4 vCPUs (Intel Xeon 6975P-C).", "Our DFT code, r²SCAN DFPT Γ-point phonons, permittivity and Born charges with their ground state (16 atoms, 80 k-points, further k-points of its own for the field's response): 88 s on 4 vCPUs (Intel Xeon 6975P-C).", "pydefect, finite-size charge corrections, 10 runs: 2 to 3 s each on 4 vCPUs (AMD EPYC), summing to 28 s.", "Its runs, timed or not, include those on the perfect crystal, and the semilocal search for the defect's structures."]}}